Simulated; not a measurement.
{"fragment": "cyclo[C(CHCH3)CHCHCHCHCH]", "formula": "C8H9", "face": "Ru(10-11)", "about": "Part of a network of reactions for the thermal atomic layer deposition of Ru on itself. The slab was cut from the crystal at rev-vdW-DF2's lattice (a = 2.711, c = 4.276 Å), and is 6.5 Å thick, with its lowest 50% of atoms held. In rev-vdW-DF2 its surface energy is 10% above that of the lowest face that was tried, (0001). In rev-vdW-DF2's tests of this slab with Cl, CO and an adatom, a finer k-mesh than the energies' moved an energy of adsorption by up to 0.02 eV (1.0%), a wider cell (where the site was the same) by 0.008 eV (0.4%), and more held layers by 0.09 eV (4.8%), where the percentages are of those energies' mean size.", "method": "Plane-wave PAW DFT. rev-vdW-DF2 made the structures and vibrations, from starts that learned potentials proposed, and r²SCAN+rVV10, optB88-vdW and RPBE are single points on those structures. optB88-vdW is close kin to rev-vdW-DF2, so their agreement shows little, and RPBE has no dispersion, so it binds large fragments too weakly. A star marks what is adsorbed. Each fragment is alone in its cell on a clean face, where a film that grows is crowded and rough. Energies are electronic, with no zero-point energy unless they say so. The slab is Ru56, with its lowest 28 atoms held, in a cell of 0.93 nm² by 22.5 Å, with a dipole correction. Its k-mesh is 2×2 shifted for structures and 3×3 for energies, which are extrapolated from a Gaussian smearing of 0.2 eV. Each energy had a search for lower electronic states. rev-vdW-DF2's also tested for a magnet, and the other methods have spin only where it found one. Free molecules and solids were relaxed in rev-vdW-DF2 too, in cells and meshes of their own, and each method has one cutoff for them and the slab. Atoms count as bonded within 1.22 times the sum of their covalent radii plus 0.1 Å, and hollows of different stacking aren't told apart. Wavenumbers are with the slab held still, so by the reduced mass the stretch of a bond to one of its atoms is too low, by up to about half where that atom is much the lighter.", "search": "The learned potential PET-MAD relaxed 112 starts, which were made by docking it at random sites. It then tried 96 changes to the lowest. Another learned potential relaxed 144 more starts. DFT relaxed 5 of the proposed structures.", "known_errors": ["Against 9 binding energies of H, O and small molecules on Ru, Rh and Ir, derived from measurements, the mean absolute error was 0.33 eV (29% of the mean size) in rev-vdW-DF2, 0.49 (43%) in r²SCAN+rVV10, 0.33 (29%) in optB88-vdW and 0.29 (25%) in RPBE. In rev-vdW-DF2, all of them were too strong. RPBE's error is mostly that of NH₃ and two alkanes, which it binds too weakly or not at all. In rev-vdW-DF2, 7 differences between them of over 0.2 eV (0.61 on average) were 25% off, and 100% had the right sign. So rev-vdW-DF2 missed our pass mark (0.2 eV and 25%, with differences under 50% off and 85% right in sign). Trends between faces are barely tested. No measured case had a halogen, a precursor or a large ligand, or was on Mo or a compound.", "A random 75 early fragments were searched again, about three times as hard and from another seed. In rev-vdW-DF2 that found a state over 0.1 eV lower (3% of a mean formation energy) in 6 of them, by at most 0.8 eV. The larger ones among them had had about 50 to 65 starts on PET-MAD, where later ones have 112."], "first_starts_that_became_something_else_on_PET-MAD": {"cyclo[C(CHCH3)CHCCHCHCH]* + H*": 7, "cyclo[C(CHCH3)CCHCHCHCH]* + H*": 6, "cyclo[C(CHCH3)CHCHCCHCH]* + H*": 5}, "formation_energy_eV": {"reaction": "8 CH4(g) → cyclo[C(CHCH3)CHCHCHCHCH]* + 11.5 H2(g)", "rev-vdW-DF2": 4.74, "r²SCAN+rVV10": 5.42, "optB88-vdW": 4.84, "RPBE": 7.9, "range": "3.16 eV, 55% of their mean size (0.68 eV without RPBE)", "signs": "agree"}, "in_rev-vdW-DF2": {"bonded": "C to 1 Ru (×6)", "bonds_to_the_slab_Å": {"C5–Ru(s)": [2.15], "C8–Ru(s)": [2.16], "C10–Ru(s)": [2.23], "C12–Ru(s)": [2.39], "C14–Ru(s)": [2.17], "C16–Ru(s)": [2.19]}, "own_bonds_Å": {"C1–C5": 1.51, "C5–C7": 1.45, "C7–C8": 1.46, "C8–C10": 1.46, "C10–C12": 1.44, "C12–C14": 1.45, "C7–C16": 1.45, "C14–C16": 1.47}, "bader_charge_e": -0.56, "bader_charges_e": {"C1": 0.02, "C5": -0.13, "C7": -0.07, "C8": -0.12, "C10": -0.12, "C12": -0.12, "C14": -0.12, "C16": -0.12}, "work_function_eV": {"clean": 5.2, "with_it": 4.08}, "d_band_centre_of_the_bonded_atoms_when_clean_eV": -1.38, "largest_move_of_a_slab_atom_Å": 0.14, "wavenumbers_cm-1": "69 86 87 191 218 275 289 323 363 414 423 471 509 524 551 623 706 749 759 786 826 836 852 889 941 950 968 1007 1044 1103 1118 1166 1246 1305 1314 1344 1351 1364 1383 1394 1413 1423 2717 2896 2974 3002 3013 3015 3040 3051 3087", "poses_and_their_eV_above_it_on_the_structures_mesh": [["C to 1 Ru (×6)", 0.0], ["C to 1 Ru (×7)", 0.06], ["C to 1 Ru (×6)", 0.08], ["C to 1 Ru (×5); C to 2 Ru (×2)", 0.12]], "structure_Å": "C1 0.00 0.00 2.81; H2 1.10 0.06 2.83; H3 -0.38 -0.16 3.83; H4 -0.25 -0.94 2.25; C5 -0.59 1.24 2.18; H6 -0.16 2.17 2.58; C7 -2.02 1.33 1.97; C8 -2.66 2.64 1.91; H9 -2.08 3.47 2.35; C10 -4.11 2.75 2.03; H11 -4.49 3.67 2.49; C12 -4.92 1.56 2.13; H13 -5.89 1.64 2.61; C14 -4.31 0.25 2.05; H15 -4.81 -0.56 2.59; C16 -2.85 0.14 1.94; H17 -2.42 -0.77 2.35; Ru(s) -0.25 1.41 0.06; Ru(s) -2.58 2.80 -0.24; Ru(s) -5.25 2.80 0.11; Ru(s) -5.25 0.05 0.11; Ru(s) -2.60 0.04 -0.24"}, "run_times": ["a search for a fragment's poses with the learned potential PET-MAD (73 atoms): 389 s on 16 vCPUs (Intel Xeon).", "relaxations with a learned potential, and not DFT (73 atoms): 14 s on one shared H100.", "rev-vdW-DF2 relaxation of a slab, 6 runs (56 to 73 atoms): 27 to 470 s each on 16 vCPUs (AMD EPYC, Intel Xeon).", "rev-vdW-DF2 single point on a slab, with a search for lower electronic states, 4 runs (56 to 73 atoms): 19 to 921 s each on 16 vCPUs (AMD EPYC, Intel Xeon).", "r²SCAN+rVV10 single point on a slab, with a search for lower electronic states, 2 runs (56 to 73 atoms): 124 to 134 s each on 16 vCPUs (AMD EPYC).", "optB88-vdW single point on a slab, with a search for lower electronic states, 2 runs (56 to 73 atoms): 45 to 46 s each on 16 vCPUs (AMD EPYC).", "RPBE single point on a slab, with a search for lower electronic states, 2 runs (56 to 73 atoms): 44 to 65 s each on 16 vCPUs (Intel Xeon).", "rev-vdW-DF2 force constants of an adsorbate by finite differences in the DFT code, 3 runs (73 atoms): 461 to 583 s each on 16 vCPUs (AMD EPYC, Intel Xeon)."]}